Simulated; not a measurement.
{"formula": "MgHgS2", "space_group": "Cm", "property": "band gap", "method": {"name": "HSE06, without phonons or spin–orbit coupling, but for the values that name the coupling", "program": "dft", "known_error": "In our tests on 150 semiconductors to which it gave 1 to 4 eV, HSE06 missed the measured gap by 0.3 eV on average, and was up to about 1 eV too narrow in ionic ones."}, "notes": ["The change that spin–orbit coupling makes to the gap is from HSE06 made self-consistent with it."], "values": {"band_gap_eV": 2.05, "gap_type": "direct", "valence_top_at": "Γ", "conduction_bottom_at": "Γ", "least_direct_gap_eV": 2.05, "band_gap_with_spin_orbit_eV": 2.03, "least_direct_gap_with_spin_orbit_eV": 2.03}, "structure": {"cell": {"a": 15.081, "b": 4.116, "c": 7.058, "beta": 117.5}, "sites": [["Mg", "2a", 0, 0, 0], ["Mg", "2a", 0.255, 0, 0.5928], ["Hg", "2a", 0.5037, 0, 0.4975], ["Hg", "2a", 0.748, 0, 0.0805], ["S", "2a", 0.0712, 0, 0.3911], ["S", "2a", 0.313, 0, 0.3206], ["S", "2a", 0.5568, 0, 0.9], ["S", "2a", 0.8156, 0, 0.8062]], "relaxed_in": "r²SCAN", "starting_structure": "a calculated one from the Alexandria database"}, "ground_state": {"method": "r²SCAN", "program": "dft", "energy_above_hull_meV_per_atom": 36, "band_gap_eV": 1.48, "band_gap_with_spin_orbit_eV": 1.47, "magnetic_order": "none"}, "run_times": {"this_property": ["HSE06 single point with band energies (8 atoms, 80 k-points, bands at 2 k-points): 31 s on 16 vCPUs (AMD EPYC).", "HSE06 single point (8 atoms, 30 k-points): 11 s on 16 vCPUs (AMD EPYC).", "HSE06+SOC single point (8 atoms, 30 k-points): 48 s on 16 vCPUs (AMD EPYC).", "Together these used 24 vCPU-minutes."]}}